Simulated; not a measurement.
{"formula": "Rb2TlNpCl6", "space_group": "P2_1/c", "property": "magnetic ground state among collinear orders", "method": {"name": "r²SCAN+U (U = 1 eV on Np)", "program": "dft", "known_error": "Our tests don't give its error for the magnetic order of a compound of Np or Pu, and it can choose the wrong order, or give one to a crystal that really has none."}, "notes": ["The moments are spins alone, and a site's is that within a sphere whose radius is about 0.4 of its atom's shortest bond.", "The values with spin–orbit coupling rest on a further run, with no atom moved and the spins started along c. All the others leave it out. A small change in an actinide's spin doesn't show that the coupling matters little.", "The moments on neptunium are the spins alone, without the orbital moment, which opposes the spin and is usually as large or larger. The real moments on neptunium, and their order, may be quite different, or they may vanish.", "With spin–orbit coupling a gap in r²SCAN+U is usually too narrow, so it needn't be nearer the real one than the gap without."], "caution": "Some of these results are doubtful; see the notes after them.", "values": {"magnetic_order": "ferromagnetic", "kind_of_order_is_decided_in_this_method": false, "net_moment_μB_per_formula_unit": 4.0, "magnetisation_T": 0.13, "site_moments_μB": {"Np": 3.7}, "with_spin_orbit": {"sizes_of_spin_moments_μB": {"Np": 3.57}, "net_spin_moment_μB_per_formula_unit": 3.88}, "without_it_on_the_same_k_points": {"sizes_of_spin_moments_μB": {"Np": 3.7}, "net_spin_moment_μB_per_formula_unit": 4.0}, "list_of_orders": [{"order": "spins opposed in all of the Np–Np pairs at 7.65 Å and all at 7.78 Å", "energy_meV_per_magnetic_atom": -0.1}, {"order": "spins opposed in all of the Np–Np pairs at 7.65 Å and none at 7.78 Å", "energy_meV_per_magnetic_atom": -0.1}, {"order": "parallel spins", "energy_meV_per_magnetic_atom": 0}, {"order": "spins opposed in all of the Np–Np pairs at 7.65 Å and half at 7.78 Å", "energy_meV_per_magnetic_atom": 0.0}]}, "structure": {"cell": {"a": 7.649, "b": 8.297, "c": 13.17, "beta": 123.47}, "sites": [["Rb", "4e", 0.2155, 0.0781, 0.7471], ["Tl", "2a", 0, 0, 0], ["Np", "2d", 0.5, 0, 0.5], ["Cl", "4e", 0.1536, 0.1784, 0.4437], ["Cl", "4e", 0.2644, 0.7203, 0.4318], ["Cl", "4e", 0.3939, 0.055, 0.2666]], "relaxed_in": "r²SCAN+U (U = 1 eV on Np)", "starting_structure": "a calculated one from the Alexandria database"}, "ground_state": {"method": "r²SCAN+U", "program": "dft", "energy_above_hull_meV_per_atom": 29}, "notes_on_the_results": {"notes": ["By their coarse meshes of k-points, the list's energies can be several meV off.", "The magnetic order is undecided, since the lowest states are too close to rank with confidence. One of them has opposed spins and no net moment, and the values are for another. The spins lie 7.6 Å or more apart and hardly couple, so they would be paramagnetic at all but the lowest temperatures.", "This is the lowest state found from six collinear starts. The list's distances and energies, per Np, are from rougher runs with fewer k-points, on the structure relaxed from parallel spins. The differences below zero are too small for those runs to tell, and the lowest had no final run. In the rougher runs, an opposed order at −0.1 meV per Np has a gap in r²SCAN+U that is 0.06 eV wider than parallel spins'. The list leaves out further states, from 0.0 up.", "The electrons with a U may settle in several states, and this is the lowest that a search found in this cell."]}}